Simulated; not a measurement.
{"formula": "Sr2YbAsCl3", "space_group": "P4/mmm", "property": "orbital make-up of the electronic states", "method": {"name": "r²SCAN+rVV10, with Löwdin's projections of the states", "program": "our DFT code", "known_error": "In our tests on 61 crystals, our DFT code and VASP agreed within 0.05 eV on a centre and 1 point on a share nine times in ten, but another choice of orbitals often changes a share by 10 to 60% of itself, and typically moves a centre by 0.1 eV, or by 0.3 for an early metal's d and 0.7 for a metal's p."}, "notes": ["Our DFT code projects the states on free atoms' orbitals, made orthogonal by Löwdin's method, and our own script averages over energy, so counts and shares are approximate.", "A shell's centre is the mean energy of the middle 80% of its filled states, over all its element's atoms, and its marks are the means around their 10% and 90% points. Its count includes its share of the bonds, so a formally empty shell has one too.", "Energies are from the valence-band top, and states are counted down to −12 eV, or −17 for Yb 5d, As 4s, As 4p and Cl 3p. A shell may have gaps between its marks, so its centre is a mean and needn't be a level. Weight in a distant band can pull a mark far out, and the centre too.", "The shares of the highest filled and the lowest empty state are means over any states that are degenerate with them. Those within 0.3 eV can differ, since a flatter band nearby can outweigh that state.", "The rest of the states lies in shells that aren't named, such as most elements' outer s, or in no orbital, as between the atoms. Most metals' empty p shells aren't projected on, so their neighbours' counts and shares take in part of that weight.", "The empty d shell of Sr is projected on for the shares, and not for the counts.", "The d shells of Sr and Yb are wide enough to take in part of the neighbours' states, so their weight in the filled states can be too high.", "These states are calculated without spin–orbit coupling, which would split Yb 4f, and could mix or swap the make-up of the band edges.", "The remaining notes are on the crystal's structure and ground state.", "r²SCAN binds trivalent Yb too weakly, by about 0.6 eV for each Yb atom beyond its usual error, and divalent YbCl₂ by 0.4, in our tests against measurement.", "r²SCAN puts ytterbium's filled 4f states too high, so the real gap may be much wider than r²SCAN's.", "With spin–orbit coupling a gap in r²SCAN+rVV10 is usually too narrow, so it needn't be nearer the real one than the gap without."], "structure": {"cell": {"a": 5.981, "c": 5.833}, "sites": [["Sr", "2e", 0, 0.5, 0.5], ["Yb", "1a", 0, 0, 0], ["As", "1b", 0, 0, 0.5], ["Cl", "1d", 0.5, 0.5, 0.5], ["Cl", "2f", 0, 0.5, 0]], "relaxed_in": "r²SCAN+rVV10", "starting_structure": "a calculated one from the Open Quantum Materials Database"}, "values": {"filled_shells": {"Yb 5d": {"electrons_per_atom": 1.2, "centre_eV": null, "lower_mark_eV": null, "upper_mark_eV": -2.0}, "Yb 4f": {"electrons_per_atom": 13.9, "centre_eV": -0.11, "lower_mark_eV": -0.1, "upper_mark_eV": -0.1}, "As 4s": {"electrons_per_atom": 1.6, "centre_eV": -10.68, "lower_mark_eV": -10.9, "upper_mark_eV": -10.3}, "As 4p": {"electrons_per_atom": 4.7, "centre_eV": -2.57, "lower_mark_eV": -3.1, "upper_mark_eV": -2.0}, "Cl 3p": {"electrons_per_atom": 5.6, "centre_eV": -5.96, "lower_mark_eV": -6.5, "upper_mark_eV": -5.2}}, "shares_within_0.3_eV_of_the_valence_band_top_percent": {"Yb 4f": 99, "Sr 4d": 1}, "shares_within_0.3_eV_of_the_conduction_band_bottom_percent": {"Sr 4d": 57, "Yb 5d": 36, "Yb 4f": 2, "As 4p": 1, "Cl 3p": 1, "the rest": 3}, "shares_of_the_highest_filled_state_percent": {"Yb 4f": 94, "As 4p": 5, "Cl 3p": 1}, "shares_of_the_lowest_empty_state_percent": {"Sr 4d": 54, "Yb 5d": 44, "the rest": 2}}, "ground_state": {"method": "r²SCAN+rVV10", "program": "our DFT code", "energy_above_hull_meV_per_atom": 83, "magnetic_order": "none"}, "notes_on_the_results": {"notes": ["Part of Yb 5d lies far down, among the s bands, which pull its lower mark down to −9.9 eV, and can pull its centre too, which comes out at −4.83 eV, so neither is given as a value.", "The remaining notes are on the crystal's structure and ground state.", "Spin–orbit coupling takes the ground state's density of states at the Fermi level from 0.00 to 1.53 per eV per atom."]}, "run_times": {"this_property": ["Our DFT code, r²SCAN+rVV10 single point with density of states, 2 runs (7 atoms, 5×5×5 k-mesh, 10×10×10 k-mesh for the density of states): 14 to 27 s each on 16 vCPUs (Intel Xeon).", "Of these, the runs added for the analysis of the shells (methods run: r²SCAN+rVV10) used 3.7 vCPU-minutes.", "Of these, the runs added for the analysis of the band edges (methods run: r²SCAN+rVV10) used 7.2 vCPU-minutes.", "A calculation may also rest on runs that weren't added for it."]}}